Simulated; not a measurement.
{"formula": "Bi2TeO6", "space_group": "Cmce", "property": "barrier to an ion's migration", "of": {"ion": "Bi", "charge": 3, "mechanism": "interstitial", "path": "the easiest"}, "method": {"name": "a search for hops in the learned potential PET-MAD, which gave no path to be calculated in r²SCAN", "program": "UPET 0.3.1 and ASE 3.30", "known_error": "For insulators' own interstitials we have compared only four barriers with measurements, and plain r²SCAN was 0.2 to 0.4 eV too low for F in three fluorites, and 0.06 for Ag in AgBr."}, "notes": ["Within one search, any second potential only recalculates the energies, with no atom moved, and its figures aren't given here.", "The values leave out spin–orbit coupling.", "The remaining notes are on the crystal's structure and ground state.", "A real form can lie above another if it is made at high pressure or temperature. DFT can also misrank two forms, as r²SCAN puts rutile above anatase, and hcp Co above bcc."], "values": {"barrier_eV": null}, "structure": {"cell": {"a": 5.387, "b": 16.665, "c": 5.386}, "sites": [["Bi", "8f", 0, 0.1729, 0.4869], ["Te", "4a", 0, 0, 0], ["O", "8e", 0.25, 0.2483, 0.25], ["O", "8e", 0.25, 0.4721, 0.25], ["O", "8f", 0, 0.1094, 0.0778]], "relaxed_in": "r²SCAN", "starting_structure": "a calculated one from the Materials Project"}, "ground_state": {"method": "r²SCAN", "program": "dft", "energy_above_hull_meV_per_atom": 8, "magnetic_order": "none"}, "notes_on_the_results": {"notes": ["No barrier is given, since in the learned potential PET-MAD the atoms round the interstitial rearrange too far for it to be followed from site to site, which can be a sign that the crystal itself is unstable. That rests on structures that the potential relaxed and DFT didn't.", "The remaining notes are on the crystal's structure and ground state.", "The crystal lies 8 meV per atom above another structure of this formula, one from our own calculations in space group P2_1/c.", "Without spin–orbit coupling, a wide gap in r²SCAN of an oxide of Bi is typically within about 10% of the measured edge of absorption."]}, "run_times": {"this_property": ["The learned potential PET-MAD, relaxations and nudged elastic bands for an interstitial's hops, unfinished (73 atoms): 2.0 h on 16 vCPUs (AMD EPYC)."]}}